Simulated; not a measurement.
{"property": "XPS core-level shifts at a defect", "host": "α-quartz SiO₂", "formula": "SiO2", "space_group": "P3_221", "defect": "F on a site of O next to Ge on a site of Si", "symbol": "F_O–Ge_Si(-1)", "charge": -1, "series": ["Core-level shifts of F in α-quartz SiO₂", "Core-level shifts of Ge in α-quartz SiO₂", "Core-level shifts of the host's atoms around a guest on a site of O next to Ge on a site of Si in α-quartz SiO₂"], "method": "Every value is calculated by DFT, and not measured, in the plane-wave PAW program VASP 6.6.1. The cell has 144 sites, on a lattice from r²SCAN in our DFT code, with one mean-value k-point, a cutoff of 410 eV, a finer grid for the density than usual and the PAW files F, Ge_d_GW, O and Si_GW. The start is the lowest state of this charge in an earlier search of many sites, shapes and spins, in r²SCAN and HSE06. Its relaxation is in the meta-GGA r²SCAN, as a closed shell. That state's bonds, charges and core levels are used to choose at most three atoms, within 5.5 Å of the defect. On that structure, r²SCAN, the screened hybrid HSE06 and the GGA PBEsol give each one's binding energy as the difference of two total energies (ΔSCF), without and with a whole core hole. Its electron leaves the cell, the valence electrons relax, and the atoms and the other core electrons are held. The hole has no spin, and there is no spin–orbit coupling. Such an energy holds a constant of the PAW file, so only its shift is given, from a reference in the same supercell. Our own code aligns each cell with the perfect one by its far atoms' core levels, and takes out the potential of a charged defect's images, as Kumagai and Oba's point charges (Phys. Rev. B 89, 195205) in the crystal's calculated static permittivity. Bader charges are from critic2, with the smooth valence density summed in the whole density's basins, so they can differ from all-electron ones. The warm-ups start from neutral atoms' density, which in a charged cell draws a harmless warning from VASP's mixer (BRMIX).", "definitions": "A positive shift is to a higher binding energy. It's that between two peaks of one sample, with one Fermi level, in the limit of few defects. A defect that moves the Fermi level also moves all the peaks together, which isn't counted. A charged defect's own potential is counted, with no screening by free carriers or by a nearby defect of the other sign. The initial-state part is from the Kohn–Sham core level in the ground state, and the screening part is the rest, which is negative where the electrons screen the hole better than at the reference. The final state is the one that an SCF with a closed shell reached, and there are no satellites, widths or intensities. Few atoms lie beside a dilute defect, so a shift doesn't show that its peak could be seen. A small v is a vacancy.", "lab_check": "This method missed its lab check, whose mark was a mean miss of 25%. On 36 shifts of a host's atom with one or two known bonds changed, r²SCAN's mean miss was 0.63 eV, or 56% of the measured shifts' mean size (59% in HSE06 and 52% in PBEsol). Of the 34 that were measured at 0.3 eV or more, it gave 33 the right sign and 1 almost no shift, but it gave the smaller shift of Si–H in silicon the wrong sign. All are lines of O, C, Si, Ge or As, so no metal's line was checked, and none was measured at a lone defect in a bulk crystal. They are of the same bond at a surface, at an interface or in a film, where its strain, screening and charge differ. Our shift was too large in 13 of the 14 where our defect was charged (mostly O–H), and too small in 15 of the 22 where it was neutral. On 6 shifts between two forms of a guest, mostly in heavily doped or implanted samples, r²SCAN's mean miss was 2.55 eV (89%), with every sign right. Most of that miss is from two shifts in SiO₂ between forms of opposite charge, which it made about 2.5 times too large.", "known_error": "In our tests in r²SCAN, a cell about twice as large moved 35 shifts at 16 charged defects by a mean 0.02 eV (1.5% of their mean size) and at most 0.08, and 12 shifts at 6 neutral ones by a mean 0.04 eV (6%) and at most 0.15, at a deep defect in silicon. A cutoff of 600 eV with harder PAW files for the light elements moved 20 shifts by a mean 0.01 eV (0.7%). Like atoms' core levels in the perfect cells differ by up to 0.04 eV, and mostly by under 0.01, so a shift of under 0.1 eV means little. Searching 61 defects again, with three times the random moves, found a lower state at 7 of their 183 stable charges (4%).", "notes": ["In our tests on a few gas molecules, the frozen core of this PAW file for Si made Si 2p shifts about 10% larger than all-electron ΔSCF's in PySCF with bonds to F or Cl, and about 20% with bonds to O."], "lines": [{"line": "F 1s", "atom": "F1", "which": "the defect's own F", "neighbours_in_r²SCAN": "1 Si at 1.69 Å", "Bader_charge_in_r²SCAN_e": -0.89, "against": "the line of F_O(+1) in the same crystal", "shift_eV": {"r²SCAN": -6.61, "HSE06": -6.67, "PBEsol": -6.41}, "agreement_between_methods": "The three methods agree on the sign. They span 0.26 eV, or 4% of their mean size.", "parts_in_r²SCAN_eV": {"initial_state": -6.2, "screening": -0.41}, "alignment_and_images_included_in_r²SCAN_eV": -1.46, "reference_sites_in_r²SCAN": [{"neighbours": "2 Si at 1.74 to 1.77 Å", "Bader_charge_e": -0.89}]}, {"line": "Ge 2p", "atom": "Ge2", "which": "the defect's own Ge", "neighbours_in_r²SCAN": "3 O at 1.79 to 1.81 Å and 1 Si at 2.50 Å", "Bader_charge_in_r²SCAN_e": 1.5, "against": "the line of Ge_Si(0) in the same crystal", "shift_eV": {"r²SCAN": -2.3, "HSE06": -2.3, "PBEsol": -2.21}, "agreement_between_methods": "The three methods agree on the sign. They span 0.09 eV, or 4% of their mean size.", "parts_in_r²SCAN_eV": {"initial_state": -1.92, "screening": -0.38}, "alignment_and_images_included_in_r²SCAN_eV": -0.71, "reference_sites_in_r²SCAN": [{"neighbours": "4 O at 1.73 to 1.74 Å", "Bader_charge_e": 2.58}]}, {"line": "Si 2p", "atom": "Si3", "which": "the Si whose bonds the defect changes most, or one of several such, which is on or near a site of its own, 1.3 Å from the nearest part of the defect", "neighbours_in_r²SCAN": "3 O at 1.65 to 1.70 Å, 1 F at 1.69 Å and 1 Ge at 2.50 Å", "Bader_charge_in_r²SCAN_e": 3.05, "against": "the line of Si in the perfect crystal", "shift_eV": {"r²SCAN": -1.32, "HSE06": -1.31, "PBEsol": -1.28}, "agreement_between_methods": "The three methods agree on the sign. They span 0.04 eV, or 3% of their mean size.", "parts_in_r²SCAN_eV": {"initial_state": -0.72, "screening": -0.6}, "alignment_and_images_included_in_r²SCAN_eV": -0.73, "reference_sites_in_r²SCAN": [{"neighbours": "4 O at 1.61 to 1.62 Å", "Bader_charge_e": 3.26}]}], "structure_in_r²SCAN": {"shape": "One F lies between the sites, with 1 Si at 1.69 Å. One Ge lies 0.36 Å from a 4-fold site of Si, with 3 O at 1.79 to 1.81 Å and 1 Si at 2.50 Å. A 2-fold site of O is empty, 1.57 Å from the F and 1.29 Å from the Ge. Those two atoms are 2.70 Å apart.", "largest_force_eV_per_Å": 0.03, "triplet_above_the_closed_shell_at_this_structure_and_k_point_eV": 4.9, "nearest_and_most_shifted_atoms": {"columns": "atom, x, y and z (Å from the defect's middle), Bader charge (e), and initial-state shift (eV; F 1s, Ge 2p, O 1s and Si 2p) from its own site in the perfect crystal, or for one of the defect's own atoms from its reference", "rows": ["F1 -1.320 -0.413 -0.260 -0.89 -6.20", "Ge2 1.088 0.642 0.338 +1.50 -1.92", "Si3 -0.009 -1.108 -1.065 +3.05 -0.72", "O4 2.297 1.485 -0.683 -1.49 -1.50", "O5 2.114 0.306 1.787 -1.48 -1.32", "O6 0.148 2.016 1.056 -1.49 -1.37", "O7 -0.775 -0.894 -2.535 -1.62 -1.24", "O8 1.512 -1.439 -1.743 -1.62 -1.43", "O9 -0.266 -2.599 -0.404 -1.62 -1.20", "O10 -2.918 1.628 -0.572 -1.63 -0.82", "O11 -2.335 -2.284 1.325 -1.62 -0.90", "O12 -2.899 0.301 1.785 -1.62 -0.75", "O13 -3.288 -1.608 -1.927 -1.63 -0.75", "Si14 -2.319 -1.076 2.395 +3.26 -0.69", "Si15 -3.785 0.916 0.580 +3.26 -0.65", "Si16 -1.287 -3.297 0.626 +3.25 -0.88", "Si17 2.638 -1.077 2.388 +3.25 -1.01", "Si18 2.654 2.924 -1.246 +3.25 -1.05"]}, "references": {"F_O(+1)": "One F lies on a 2-fold site of O, with 2 Si at 1.74 to 1.77 Å.", "Ge_Si(0)": "One Ge lies on a 4-fold site of Si, with 4 O at 1.73 to 1.74 Å."}, "primitive_cell_Å": ["4.9192 0.0000 0.0000", "-2.4596 4.2602 0.0000", "0.0000 0.0000 5.4160"], "supercell_matrix": [[-2, 1, 0], [-2, -3, 0], [2, 1, 2]], "nearest_image_Å": 13}, "run_times": ["r²SCAN relaxation in VASP, with core levels and a triplet's single point, 3 runs (144 atoms): 797 to 1,355 s each on 16 vCPUs (AMD EPYC).", "r²SCAN relaxation of the perfect cell in VASP, with core levels (144 atoms): 308 s on 16 vCPUs (AMD EPYC).", "r²SCAN single point in VASP, and its Bader charges in critic2, 4 runs (144 atoms): 343 to 444 s each on 16 vCPUs (AMD EPYC).", "r²SCAN single points without a core hole and with each, in VASP, from a semilocal warm-up, 5 runs (144 atoms): 367 to 689 s each on 16 vCPUs (AMD EPYC).", "HSE06 single point without a core hole, in VASP, from a semilocal warm-up, 4 runs (144 atoms): 564 to 992 s each on 16 vCPUs (AMD EPYC, Intel Xeon).", "HSE06 single point with a core hole, in VASP, from a semilocal warm-up, 7 runs (144 atoms): 628 to 1,145 s each on 16 vCPUs (AMD EPYC).", "PBEsol single points without a core hole and with each, in VASP, from a semilocal warm-up, 5 runs (144 atoms): 124 to 371 s each on 16 vCPUs (AMD EPYC).", "PBEsol single point without a core hole, in VASP, from a semilocal warm-up (144 atoms): 79 s on 16 vCPUs (Intel Xeon)."]}